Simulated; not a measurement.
{"formula": "Ca2PtO4", "space_group": "Pbam", "property": "dielectric response", "method": {"name": "r²SCAN perturbation theory, at 0 K", "program": "dft", "known_error": "In our tests against measurements, in r²SCAN, electronic permittivities under 5, in transition metals' compounds, were typically 10% off (4 crystals), and static ones under 20 were 4% off (85, mostly measured at room temperature)."}, "notes": ["In our tests on crystals that have gaps under 1.5 eV and no Pb or Bi, the electronic permittivity was up to 40% off.", "The indices and the reflectance, at normal incidence, hold well below the gap and above the vibrations, and the polarisability is by Clausius and Mossotti's relation. A single permittivity is a mean over directions, and the single index and the reflectance follow from the mean electronic permittivity. The principal indices are listed lowest first, and the birefringence is their spread.", "Tensors have x along a and y in the plane of a and b, and a Born tensor is that of the atom at its site's listed position, with a row for each direction of the field. An element's sites are numbered in the structure's order.", "The listed frequencies are harmonic, at Γ and transverse, with each degenerate set given once. Stability away from Γ wasn't calculated.", "The values leave out spin–orbit coupling.", "The remaining notes are on the crystal's structure and ground state.", "In our tests on compounds of Rh, Ir, Pd, Pt or Au with oxygen or a halogen, the gap in r²SCAN was typically 30 to 50% narrower than HSE06's, which may itself be too wide."], "caution": "Some of these results are doubtful; see the notes after them.", "values": {"static_permittivity": 11.0, "electronic_permittivity": 4.83, "ionic_permittivity": 6.14, "refractive_index": 2.2, "principal_refractive_indices": [2.047, 2.105, 2.424], "birefringence": 0.377, "reflectance_below_the_gap": 0.14, "electronic_polarisability_Å3_per_formula_unit": 11.8, "static_permittivity_tensor": [[10.6, 0, 0], [0, 11.1, 0], [0, 0, 11.3]], "electronic_permittivity_tensor": [[4.19, 0, 0], [0, 4.43, 0], [0, 0, 5.87]], "born_charges_e": [{"site": "Ca", "mean": 2.48, "tensor": [[2.84, 0.29, 0], [0.67, 2.37, 0], [0, 0, 2.23]]}, {"site": "Pt", "mean": 2.84, "tensor": [[1.4, -0.34, 0], [-0.42, 2.56, 0], [0, 0, 4.55]]}, {"site": "O1", "mean": -1.88, "tensor": [[-1.7, -0.38, 0], [-0.39, -1.12, 0], [0, 0, -2.8]]}, {"site": "O2", "mean": -2.02, "tensor": [[-1.84, 0.38, 0], [0.5, -2.52, 0], [0, 0, -1.71]]}], "infrared_active_frequencies_cm-1": [98, 125, 164, 166, 188, 192, 340, 371, 374, 415, 441, 459, 494, 508, 508, 549, 595], "permittivity_that_each_adds": [0.01, 0.02, 0.32, 0.67, 1.23, 0.53, 0.24, 0.01, 0.03, 0.51, 0.16, 1.32, 0.58, 0.05, 0.41, 0.07, 0.0], "other_optical_frequencies_cm-1": [98, 108, 110, 205, 207, 223, 229, 262, 282, 344, 381, 386, 411, 419, 456, 489, 489, 498, 533, 550, 585, 604], "highest_polar_longitudinal_frequency_cm-1": 630}, "structure": {"cell": {"a": 5.736, "b": 9.49, "c": 3.226}, "sites": [["Ca", "4g", 0.0781, 0.3154, 0], ["Pt", "2b", 0, 0, 0.5], ["O", "4g", 0.2127, 0.048, 0], ["O", "4h", 0.137, 0.8026, 0.5]], "relaxed_in": "r²SCAN", "starting_structure": "a calculated one from the Open Quantum Materials Database"}, "ground_state": {"method": "r²SCAN", "program": "dft", "energy_above_hull_meV_per_atom": 0, "magnetic_order": "none"}, "notes_on_the_results": {"notes": ["The k-mesh may be coarse for the vibrations. It wasn't refined further, since a small error in their forces would change the static permittivity by under 4%.", "Of the 6.14 that the ions add to the mean permittivity, 1.32 comes from the vibration at 459 cm⁻¹ (kinetic energy 84% O and 14% Pt), 1.23 from that at 188 cm⁻¹ (74% Ca and 21% Pt) and 0.67 from that at 166 cm⁻¹ (80% Ca and 14% Pt). The lowest vibration that adds 0.1 or more is at 164 cm⁻¹ (59% Ca, 29% Pt and 12% O), and adds 0.32. The polar vibrations' mean frequency, weighted by what each adds and taken over inverse squares, is 245 cm⁻¹.", "The lowest optical vibration's kinetic energy is 83% Pt and 16% O, and the highest one's 96% O.", "The structure's symmetry forbids piezoelectricity."]}, "run_times": {"this_property": ["r²SCAN DFPT Γ-point phonons, permittivity and Born charges with their ground state (14 atoms, 135 k-points, further k-points of its own for the field's response): 57 s on 16 vCPUs (Intel Xeon)."]}}